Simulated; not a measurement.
{"material": "amorphous SiO₂/largely crystalline HfO₂ with an oxide layer of 50% Ga and 50% Sn", "family": "dipole layers between amorphous silica and largely crystalline hafnia", "design": {"dopant": "Sn", "codopant": "Ga", "share": 50}, "added_cations_1e14_per_cm2": {"Ga": 3.63, "Sn": 3.63}, "method": "Learned potentials made this structure. NEP89 quenched the two films, and PET-MAD relaxed them, and then, with every mass set to 25 u, melted the middle of the stack at 5000 K, held it at 3200 K for 4.5 ps, cooled it to 1400 K in 9 ps and then to 100 K, and relaxed it. r²SCAN at 500 eV (PAW, Γ point, dipole correction) then relaxed it for up to 12 steps, towards 0.12 eV/Å. Atoms tagged 0 stayed where the potentials put them, and those tagged 2 moved as one body. The undoped stacks' and crystalline oxides' values were calculated beforehand in the DFT code, with the same PAW files. A threshold shift is the vacuum step of a blank, which is the same stack with a layer of HfO₂, less this stack's.", "check_against_measurements": "This method missed its check: for six elements, differences between mean shifts were 0.32 V off, where 0.25 was allowed and predicting no change gives 0.44. That supports a large change's direction, and not its size. The other quantities are unchecked. No measured shift was compared for Ga. No measured shift was compared for Sn.", "limits": "There is no silicon channel, gate metal or fixed charge, and the layer was put at the interface by hand. The potentials have no explicit long-range electrostatics. PET-MAD's energies favour large dipoles more than r²SCAN's do, so it probably exaggerates differences between layers. The slab's free faces can set its gap. The melt's height is fixed by an assumed volume for each oxide, which the added thickness mostly repeats.", "note": "This is one small glass. Its step scatters from glass to glass by 0.6 to 1.2 V, depending on the layer, so only the mean of many is a prediction. A state's shares are as the DFT code divides it among the atoms, and another division would give other shares.", "zero_of_the_shifts": "The blank only adds HfO₂ to HfO₂, which should shift nothing, yet its vacuum step lies 0.26 ± 0.05 V from that of the stack with no layer, for an unknown cause. So the zero of these shifts is unsure by about that much, and those from the blank were mostly more negative than the measured ones.", "threshold_shift_of_all_cells_V": {"mean": 0.035, "standard_error": 0.071, "cells": 122, "mean_from_the_stack_with_no_layer": 0.296}, "r2SCAN": {"vacuum_step_hafnia_less_silica_eV": -2.579, "slab_gap_eV": 3.264, "highest_filled_state_shares": {"O": 0.97, "Si": 0.03, "Hf": 0.0, "Sn": 0.0, "Ga": 0.0}, "lowest_empty_state_shares": {"O": 0.57, "Si": 0.02, "Hf": 0.08, "Sn": 0.27, "Ga": 0.06}, "threshold_shift_V": 1.845, "largest_force_left_eV_per_angstrom": 0.092, "dopants": {"Ga": {"effective_coordination_number": 4.4, "oxygen_bond_angstrom": 1.889, "share_of_its_oxygens_on_Si": 0.18, "share_of_its_oxygens_on_Hf": 0.71}, "Sn": {"effective_coordination_number": 4.51, "oxygen_bond_angstrom": 1.992, "share_of_its_oxygens_on_Si": 0.47, "share_of_its_oxygens_on_Hf": 0.47}}, "Si_O_Si_bridges": 41, "oxygens_on_one_Si": 14, "O_O_bonds": 0}, "structure_from_the_learned_potentials": {"cell_angstrom": [10.5, 10.5, 29.0], "elements": "O O Si O O O O O O O Si O O O Si Si O O Si Si O O Si Si O O Si O Si Si O Si Si Si Si Si O Si Si O Si O Si O O O O O Si O O O O O O Si O O O O O O O Si O O Si O O O O O O Hf Hf Hf O O O Hf O O O O O Hf O O O Hf Hf Hf O O O Hf O O O O O Hf O O O O O O O Hf O O O O Hf O Hf O O Hf Hf O O O Hf O O O O O Hf O Hf Hf Hf Hf O Hf O O O Hf O Hf O Sn O O O Sn O O O Ga Sn O O Ga O O Ga O Ga Sn O O", "tags": "1010001011010010111101101000001110001111111110101111000010000010000101112211222121112211111212222121121221212212111112122111222222211112111222211111111111111111111111", "positions_angstrom": [[8.814, 9.014, 9.977], [10.096, 2.97, 6.06], [1.384, 7.022, 11.185], [10.276, 7.886, 8.184], [8.275, 9.634, 7.54], [0.673, 5.413, 7.302], [8.536, 5.154, 10.283], [6.567, 9.819, 5.395], [1.199, 6.35, 9.726], [1.222, 9.121, 15.186], [7.968, 6.648, 6.409], [9.542, 5.218, 14.035], [10.433, 0.871, 7.605], [6.603, 4.826, 8.401], [5.486, 5.958, 12.084], [10.237, 1.318, 6.05], [5.631, 1.601, 12.313], [6.492, 9.826, 15.983], [5.164, 9.108, 16.487], [2.741, 4.582, 12.026], [8.426, 7.992, 5.554], [3.467, 1.41, 10.93], [6.745, 1.885, 13.433], [3.906, 7.888, 7.959], [5.271, 7.334, 11.28], [9.047, 0.356, 5.426], [1.273, 0.52, 8.436], [5.052, 3.951, 6.58], [8.095, 9.594, 5.927], [8.754, 8.41, 8.492], [7.636, 2.967, 9.977], [4.154, 8.441, 10.974], [3.167, 2.487, 9.782], [2.573, 0.771, 5.896], [4.541, 2.48, 7.031], [5.128, 10.182, 6.06], [2.71, 7.903, 11.4], [2.288, 9.942, 16.018], [10.22, 9.455, 10.716], [6.534, 6.323, 13.241], [7.046, 4.507, 9.909], [4.511, 9.752, 11.833], [4.231, 0.803, 12.199], [2.975, 3.942, 10.518], [9.183, 0.056, 16.301], [2.347, 10.496, 7.332], [7.721, 0.552, 13.542], [4.578, 6.407, 7.81], [9.161, 3.64, 9.997], [10.157, 2.944, 11.036], [5.963, 4.849, 11.013], [9.934, 0.089, 11.79], [7.896, 7.128, 7.978], [5.435, 1.147, 6.742], [3.135, 2.264, 6.234], [9.962, 4.317, 7.023], [5.254, 7.516, 16.531], [4.354, 2.448, 8.637], [2.32, 7.533, 7.721], [6.473, 6.124, 6.052], [8.878, 5.3, 6.299], [1.109, 0.936, 5.215], [4.135, 8.637, 9.373], [0.96, 6.769, 8.196], [9.624, 3.639, 8.469], [4.681, 8.892, 6.946], [5.628, 5.337, 7.203], [1.828, 1.925, 9.052], [3.78, 10.468, 5.136], [0.197, 8.083, 11.464], [3.451, 0.962, 13.603], [0.857, 9.99, 9.633], [5.808, 5.587, 21.853], [7.063, 2.085, 23.434], [8.743, 3.954, 18.503], [8.789, 10.461, 18.396], [8.531, 5.59, 22.04], [5.809, 2.086, 21.852], [5.771, 0.337, 23.809], [3.375, 0.524, 18.644], [5.769, 7.342, 23.809], [8.27, 7.096, 16.496], [1.908, 1.033, 15.812], [9.964, 5.63, 18.443], [0.516, 3.838, 23.801], [9.647, 7.338, 22.327], [2.289, 5.468, 18.115], [2.036, 7.461, 19.921], [9.845, 3.62, 20.156], [6.072, 2.19, 19.669], [10.462, 1.969, 16.121], [7.065, 9.084, 23.434], [7.18, 0.524, 19.478], [3.283, 2.088, 22.048], [5.811, 9.083, 21.851], [9.646, 3.838, 22.326], [0.517, 0.337, 23.802], [2.117, 9.729, 17.659], [8.533, 9.087, 22.04], [4.55, 3.846, 20.151], [9.909, 7.444, 20.231], [4.395, 7.34, 22.339], [10.11, 8.737, 18.018], [8.212, 7.336, 23.857], [2.958, 3.838, 23.861], [5.194, 7.339, 20.067], [5.77, 3.84, 23.809], [2.112, 2.104, 18.192], [8.21, 3.838, 23.853], [1.808, 9.087, 23.434], [1.895, 3.811, 19.982], [0.516, 7.338, 23.802], [1.959, 0.304, 20.056], [10.169, 1.801, 14.251], [5.857, 5.411, 19.781], [1.296, 3.493, 15.636], [0.764, 2.095, 19.764], [0.559, 5.582, 21.845], [7.191, 3.837, 20.036], [1.809, 5.586, 23.433], [7.064, 5.588, 23.434], [9.822, 1.845, 18.214], [4.7, 0.362, 20.24], [7.159, 2.738, 17.778], [9.646, 0.339, 22.328], [3.281, 9.09, 22.048], [2.957, 0.338, 23.864], [3.282, 5.589, 22.047], [0.556, 2.086, 21.846], [8.212, 0.336, 23.856], [4.397, 0.339, 22.34], [9.895, 0.148, 20.093], [10.17, 8.201, 15.953], [0.901, 8.995, 19.74], [5.973, 9.187, 19.748], [4.397, 3.84, 22.337], [3.886, 3.428, 16.12], [3.273, 3.853, 18.319], [5.183, 4.892, 17.88], [0.558, 9.083, 21.846], [8.529, 2.087, 22.04], [1.81, 2.087, 23.433], [2.955, 7.338, 23.862], [1.071, 5.704, 19.683], [7.673, 8.665, 18.829], [2.832, 2.517, 14.671], [7.453, 5.897, 18.597], [6.056, 2.211, 14.845], [1.553, 5.7, 12.097], [9.403, 1.821, 12.479], [4.086, 5.324, 12.608], [9.476, 3.739, 16.558], [8.786, 8.334, 14.385], [0.09, 4.885, 15.49], [8.024, 6.302, 14.462], [6.809, 5.045, 15.703], [7.816, 2.954, 12.872], [6.52, 6.348, 16.973], [3.848, 9.656, 15.709], [4.889, 9.608, 18.059], [8.897, 7.202, 18.621], [2.314, 3.422, 13.032], [7.948, 9.931, 14.925], [5.871, 3.386, 16.392], [4.695, 2.054, 18.199], [0.547, 6.542, 15.988]]}, "structure_after_r2SCAN": {"cell_angstrom": [10.5, 10.5, 29.0], "elements": "O O Si O O O O O O O Si O O O Si Si O O Si Si O O Si Si O O Si O Si Si O Si Si Si Si Si O Si Si O Si O Si O O O O O Si O O O O O O Si O O O O O O O Si O O Si O O O O O O Hf Hf Hf O O O Hf O O O O O Hf O O O Hf Hf Hf O O O Hf O O O O O Hf O O O O O O O Hf O O O O Hf O Hf O O Hf Hf O O O Hf O O O O O Hf O Hf Hf Hf Hf O Hf O O O Hf O Hf O Sn O O O Sn O O O Ga Sn O O Ga O O Ga O Ga Sn O O", "tags": "1010001011010010111101101000001110001111111110101111000010000010000101112211222121112211111212222121121221212212111112122111222222211112111222211111111111111111111111", "positions_angstrom": [[8.84, 8.983, 9.989], [10.096, 2.97, 6.06], [1.378, 6.847, 11.183], [10.276, 7.886, 8.184], [8.275, 9.634, 7.54], [0.673, 5.413, 7.302], [8.426, 5.037, 10.356], [6.567, 9.819, 5.395], [1.188, 6.248, 9.7], [1.241, 8.335, 15.042], [7.968, 6.648, 6.409], [9.499, 4.387, 14.045], [10.433, 0.871, 7.605], [6.603, 4.826, 8.401], [5.415, 5.611, 12.112], [10.237, 1.318, 6.05], [5.618, 1.242, 12.417], [6.549, 8.955, 16.054], [5.143, 8.28, 16.419], [2.623, 4.368, 12.162], [8.426, 7.992, 5.554], [3.6, 1.148, 10.799], [6.822, 1.142, 13.473], [3.906, 7.888, 7.959], [5.301, 7.027, 11.346], [9.047, 0.356, 5.426], [1.273, 0.52, 8.436], [5.052, 3.951, 6.58], [8.095, 9.594, 5.927], [8.754, 8.41, 8.492], [7.633, 2.842, 9.903], [4.206, 8.151, 10.994], [3.206, 2.35, 9.808], [2.573, 0.771, 5.896], [4.541, 2.48, 7.031], [5.128, 10.182, 6.06], [2.769, 7.603, 11.412], [2.3, 9.187, 15.863], [10.281, 9.374, 10.687], [6.512, 5.822, 13.273], [6.972, 4.358, 9.891], [4.543, 9.449, 11.862], [4.228, 0.5, 12.12], [2.935, 3.691, 10.698], [9.189, -0.713, 16.21], [2.347, 10.496, 7.332], [7.631, -0.268, 13.457], [4.578, 6.407, 7.81], [9.12, 3.578, 9.978], [10.158, 2.947, 11.032], [5.83, 4.523, 10.988], [10.04, 0.014, 11.77], [7.896, 7.128, 7.978], [5.435, 1.147, 6.742], [3.135, 2.264, 6.234], [9.962, 4.317, 7.023], [5.185, 6.68, 16.421], [4.354, 2.448, 8.637], [2.32, 7.533, 7.721], [6.473, 6.124, 6.052], [8.878, 5.3, 6.299], [1.109, 0.936, 5.215], [4.197, 8.495, 9.422], [0.96, 6.769, 8.196], [9.624, 3.639, 8.469], [4.681, 8.892, 6.946], [5.628, 5.337, 7.203], [1.825, 1.891, 9.097], [3.78, 10.468, 5.136], [0.264, 7.997, 11.426], [3.263, 0.62, 13.409], [0.89, 9.938, 9.598], [5.777, 4.67, 21.808], [7.032, 1.168, 23.389], [8.676, 3.058, 18.492], [8.709, 9.599, 18.339], [8.5, 4.672, 21.994], [5.778, 1.169, 21.807], [5.74, -0.58, 23.764], [3.312, -0.378, 18.578], [5.738, 6.425, 23.764], [8.224, 6.285, 16.485], [1.872, 0.27, 15.69], [9.918, 4.716, 18.374], [0.485, 2.921, 23.756], [9.616, 6.421, 22.282], [2.284, 4.628, 18.116], [1.961, 6.571, 19.905], [9.814, 2.738, 20.133], [5.998, 1.301, 19.615], [10.413, 1.144, 16.117], [7.034, 8.167, 23.389], [7.11, -0.364, 19.426], [3.252, 1.172, 22.003], [5.781, 8.166, 21.806], [9.615, 2.921, 22.281], [0.486, -0.58, 23.756], [2.107, 8.896, 17.485], [8.502, 8.17, 21.995], [4.502, 2.949, 20.099], [9.842, 6.529, 20.158], [4.364, 6.424, 22.294], [10.053, 7.918, 17.959], [8.182, 6.419, 23.812], [2.927, 2.921, 23.816], [5.147, 6.44, 20.031], [5.739, 2.923, 23.764], [2.037, 1.191, 18.139], [8.18, 2.921, 23.808], [1.777, 8.17, 23.389], [1.85, 2.902, 19.912], [0.485, 6.421, 23.756], [1.893, -0.622, 19.988], [10.348, 1.375, 14.209], [5.804, 4.516, 19.728], [1.276, 2.779, 15.917], [0.719, 1.193, 19.716], [0.528, 4.665, 21.8], [7.14, 2.951, 20.017], [1.778, 4.668, 23.388], [7.034, 4.671, 23.389], [9.755, 0.994, 18.197], [4.641, -0.55, 20.196], [7.08, 1.871, 17.771], [9.615, -0.578, 22.283], [3.25, 8.173, 22.003], [2.926, -0.579, 23.818], [3.251, 4.672, 22.002], [0.525, 1.169, 21.801], [8.181, -0.581, 23.811], [4.366, -0.578, 22.295], [9.812, -0.749, 20.045], [10.188, 7.476, 15.873], [0.819, 8.09, 19.71], [5.915, 8.292, 19.691], [4.367, 2.923, 22.292], [3.875, 2.605, 16.059], [3.202, 2.963, 18.226], [5.139, 4.008, 17.832], [0.527, 8.166, 21.801], [8.498, 1.17, 21.995], [1.779, 1.17, 23.388], [2.924, 6.421, 23.817], [1.017, 4.8, 19.635], [7.629, 7.783, 18.806], [2.616, 1.978, 14.634], [7.389, 5.025, 18.543], [6.262, 1.294, 14.98], [1.453, 5.51, 12.102], [9.605, 1.756, 12.466], [4.001, 5.075, 12.694], [9.336, 2.864, 16.512], [8.776, 7.544, 14.37], [-0.005, 4.085, 15.568], [8.002, 5.533, 14.449], [6.745, 4.25, 15.63], [7.834, 2.318, 13.01], [6.455, 5.533, 16.924], [3.885, 8.921, 15.589], [4.835, 8.713, 18.003], [8.854, 6.318, 18.487], [2.122, 3.285, 13.251], [7.882, 9.147, 14.836], [5.851, 2.58, 16.354], [4.614, 1.156, 18.161], [0.45, 5.769, 15.98]]}, "run_times": ["melt and quench of 2 cells with the learned potential PET-MAD, 64 runs (166 atoms): 2,485 to 5,979 s each on 4 vCPUs (AMD EPYC, Intel Xeon).", "r²SCAN relaxation, 128 runs (166 atoms): 150 to 1,558 s each on 16 vCPUs (AMD EPYC, Intel Xeon).", "HSE06 single point, 4 runs (166 atoms): 434 to 637 s each on 16 vCPUs (AMD EPYC)."]}